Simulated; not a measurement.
{"title": "Co-reactant's ligand exchange, on hydroxylated α-Al₂O₃(0001), with 15.3 bridging OH per nm²: first AlCl₃ monomer binds at O–H and loses Cl as HCl; then the grafted group loses Cl as HCl to another O–H; and in this step H₂O replaces the grafted group's Cl with OH, releasing HCl", "sort": "co-reactant's ligand exchange", "process": "Steps of this sort occur in a co-reactant's half-cycle of atomic layer deposition. These molecules and this surface are one of many combinations that were calculated for comparison, and need not be a working process.", "equation": "(O)₂AlCl* + H₂O → (O)₂Al(OH)* + HCl", "notation": "A star marks what is bound to the surface. The atoms before a grafted atom count the surface's hydrogens that its ligands have taken, and it may be bonded to more.", "surface": "hydroxylated α-Al₂O₃(0001), with 15.3 bridging OH per nm², carrying the product of O–H* + AlCl₃ → O–AlCl₂* + HCl, and then of O–H* + O–AlCl₂* → (O)₂AlCl* + HCl. Its Al atom is bonded to two O and one OH of the face's own", "molecules": ["AlCl₃, aluminium trichloride", "H₂O, water", "HCl, hydrogen chloride"], "series": [{"series": "on several surfaces: first AlCl₃ monomer binds at X–H and loses Cl as HCl; then the grafted group loses Cl as HCl to another X–H; and in this step H₂O replaces the grafted group's Cl with OH, releasing HCl", "what_changes": "the surface", "here": "hydroxylated α-Al₂O₃(0001), with 15.3 bridging OH per nm²"}, {"series": "on hydroxylated α-Al₂O₃(0001), with 15.3 bridging OH per nm²: first AlL₃ binds at O–H and loses L as HL; then the grafted group loses L as HL to another O–H; and in this step H₂O replaces the grafted group's L with OH, releasing HL", "what_changes": "the ligand L", "here": "Cl"}, {"series": "on hydroxylated α-Al₂O₃(0001), with 15.3 bridging OH per nm²: H₂O replaces one Cl of grafted AlCl₃ monomer", "what_changes": "the number of ligands lost to the surface before", "here": 2}], "method": {"slab": "The slab was cut from the bulk crystal, with 4 Al–O₃–Al layers, of which the lowest is held. Each outer Al was replaced by three H. Its back is bare and relaxed. The cell has r²SCAN+rVV10's own lattice constants. For this record DFT relaxed all but the 35 held atoms of the slab's 154 (Al₅₀H₁₉O₈₄Cl), in a periodic cell of 12.58 by 12.58 Å at 120° (1.37 nm²) that is 22.5 Å high.", "dft": "Plane-wave PAW DFT in our DFT code, with a cutoff of 540 eV (around which the plane waves fade out), the Γ point alone, Gaussian smearing of 0.01 eV and a dipole correction. Each gas is one molecule in a box, at the same cutoff. Structures were converged on r²SCAN+rVV10's own forces, to 0.03 eV/Å unless a doubt says otherwise, by our optimiser, in which a learned potential only chooses the next point. Each energy is then a single point with a search for lower electronic states, magnetic ones included. The values in HSE06-D3(BJ), rev-vdW-DF2, RPBE and ωB97M-V are such single points on r²SCAN+rVV10's structures, and not those methods' own minima or saddles. RPBE has no dispersion term, so can put a state that dispersion binds, as it does a large adsorbed molecule, far too high.", "search": "Paths were searched with the potential PET-MAD (PET-MAD-S 1.6, learned from r²SCAN without spin), with D3(BJ) added. From 4 choices of reacting atoms it relaxed 224 poses with the bonds half made, tried to climb from 40 of them to saddles, and drove the bonds from 20 other starts, and found 29 paths, repeats included. The choices were of these sorts: at the grafted Al, with the molecule's hydrogen going straight to the Cl; at the grafted Al, with the molecule's proton passed on by an OH bonded to two Al; at the grafted Al, with the molecule's proton passed on by an OH bonded to three Al. A second learned potential made 159 further searches for saddles and relaxed 200 poses of the adsorbed gas. 5 of the lowest paths were then tried in DFT. The record gives one that runs downhill from the gas if there is one, and otherwise the lowest, preferring those without side reactions. Each saddle has a negative curvature in DFT, and was followed down on both sides. A lower path, or another reaction altogether, may exist. Any barrier between the gas and the path's start wasn't searched for in DFT.", "zero_point_terms": "They are harmonic, from the vibrations of 9 atoms at and around the reacting bonds, with all the others held. Each is for r²SCAN+rVV10's own states, and needn't suit a method whose value is between others.", "warnings": "The optimiser's points go through the program's interface for dynamics, which can warn of a trajectory's energy whenever the search jumps to an unrelated structure. A real change of electronic state at a given structure shows against its single point, and is then listed as a doubt."}, "known_errors": ["This sort of step missed our check against measurements. Against 4 measured apparent activation energies, of silanes with silica's OH and of water with Al–CH₃, with zero-point terms added, r²SCAN+rVV10 was off by 0.27 eV on average (31% of their mean size), and too low in 2. On the same structures the error was 0.26 eV (30%) in HSE06-D3(BJ), 0.28 eV (33%) in rev-vdW-DF2, 0.48 eV (56%) in RPBE. Of 5 differences over 0.3 eV between those cases, r²SCAN+rVV10 had the right sign in 3, and was off by 0.45 eV (55%) on average. One reference was measured in supercritical CO₂, and one is our slope through two measured rates. No barrier of a metal precursor, or on a nitride, was checked. As a rough test of energies, one molecule's ligand exchanges in r²SCAN+rVV10 released this share of a whole cycle's measured heat, which includes the film's condensation: 72% for Al₂O₃.", "In 97 random steps of this kind, searched with one potential, a second search with twice the tries found a path more than 0.1 eV lower, or one with no barrier, in 16, where barriers averaged 0.9 eV. Three slower ones hadn't ended, and neither search can find a mechanism that wasn't among its routes.", "On our structures, mostly of non-metals, VASP's single points repeated 133 of r²SCAN+rVV10's barriers to 0.008 eV on average (1% of their mean size), and 159 reaction energies to 0.012 eV (1%). A finer k-mesh moved such values by under 0.01 eV on average (under 1%), and by 0.17 eV at most.", "Energies are electronic ones, extrapolated to no smearing, with no zero-point, thermal or entropy terms and no spin–orbit coupling. They hold for this slab and coverage, and the slab's size wasn't varied for this case."], "doubts": ["Some of these results are doubtful; see the notes after them."], "reacting_bonds": {"site_and_mechanism": "at the grafted Al, with the molecule's hydrogen going straight to the Cl", "bonds_to_form": ["H156–Cl154", "Al153–O155"], "bonds_to_break": ["O155–H156"], "bonds_free_to_break_or_stay": ["Al153–Cl154"]}, "outcome": "Two saddles were found on the path. The path's largest rise is from the adsorbed complex to the products apart.", "values": [{"quantity": "barrier", "definition": "The energy of saddle 2 less that of the adsorbed complex. It's the path's largest rise from a minimum to a later saddle. The path itself starts 0.29 eV above the latter, and no barrier between those two was calculated. In RPBE, another of the path's saddles or minima gives a larger value, which is the one given.", "eV": {"r²SCAN+rVV10": 0.58, "HSE06-D3(BJ)": 0.62, "rev-vdW-DF2": 0.53, "RPBE": 0.63, "ωB97M-V": 0.67}, "agreement": "The slab's 4 methods with dispersion span 0.14 eV, or 24% of r²SCAN+rVV10's value.", "zero_point_term_to_add_eV": {"r²SCAN+rVV10": -0.11}}, {"quantity": "saddle's energy from the gas", "definition": "The energy of saddle 2 less that of the reactants apart. It's negative where the saddle lies below the gas's level. In RPBE, another of the path's saddles or minima gives a larger value, which is the one given.", "eV": {"r²SCAN+rVV10": -0.11, "HSE06-D3(BJ)": -0.03, "rev-vdW-DF2": -0.1, "RPBE": 0.35, "ωB97M-V": 0.02}, "agreement": "The slab's 4 methods with dispersion lie on both sides of zero, and span 0.13 eV, or 118% of r²SCAN+rVV10's value. RPBE, without dispersion, has the opposite sign to r²SCAN+rVV10.", "zero_point_term_to_add_eV": {"r²SCAN+rVV10": -0.02}}, {"quantity": "reverse barrier, out of an earlier well", "definition": "The energy of saddle 1 less that of intermediate 1. It's the largest such rise on the way back from the path's end. Intermediate 1 comes before the step's own change is complete, and from the path's end back to it the largest rise is only 0.05 eV in r²SCAN+rVV10.", "eV": {"r²SCAN+rVV10": 0.27, "HSE06-D3(BJ)": 0.28, "rev-vdW-DF2": 0.28, "RPBE": 0.31, "ωB97M-V": 0.21}, "agreement": "The slab's 4 methods with dispersion span 0.07 eV, or 26% of r²SCAN+rVV10's value.", "zero_point_term_to_add_eV": {"r²SCAN+rVV10": 0.05}}, {"quantity": "largest rise", "definition": "Each method's own largest rise from one state to a later one, between the reactants and the products, among the states that it calculated. In r²SCAN+rVV10 it's from the adsorbed complex to the products apart.", "eV": {"r²SCAN+rVV10": 1.24, "HSE06-D3(BJ)": 1.29, "rev-vdW-DF2": 1.13, "RPBE": 0.78, "ωB97M-V": 1.2}, "agreement": "The slab's 4 methods with dispersion span 0.16 eV, or 13% of r²SCAN+rVV10's value.", "zero_point_term_to_add_eV": {"r²SCAN+rVV10": -0.16}}, {"quantity": "adsorption energy", "definition": "The energy of the adsorbed complex less that of the reactants apart. It's negative where the gas binds, before it reacts. Only places near the reacting sites were searched.", "eV": {"r²SCAN+rVV10": -0.69, "HSE06-D3(BJ)": -0.65, "rev-vdW-DF2": -0.63, "RPBE": -0.27, "ωB97M-V": -0.64}, "agreement": "The slab's 4 methods with dispersion agree on the sign, and span 0.06 eV, or 9% of r²SCAN+rVV10's value. RPBE, without dispersion, has the same sign as r²SCAN+rVV10.", "zero_point_term_to_add_eV": {"r²SCAN+rVV10": 0.1}}, {"quantity": "reaction energy", "definition": "The energy of the products apart less that of the reactants apart. It's negative where the step releases energy. The surface after was relaxed from this path's end, and may not be in its lowest form.", "eV": {"r²SCAN+rVV10": 0.55, "HSE06-D3(BJ)": 0.64, "rev-vdW-DF2": 0.5, "RPBE": 0.51, "ωB97M-V": 0.56}, "agreement": "The slab's 4 methods with dispersion agree on the sign, and span 0.14 eV, or 25% of r²SCAN+rVV10's value. RPBE, without dispersion, has the same sign as r²SCAN+rVV10.", "zero_point_term_to_add_eV": {"r²SCAN+rVV10": -0.07}}, {"quantity": "reaction energy before anything leaves", "definition": "The energy of the path's end less that of the reactants apart.", "eV": {"r²SCAN+rVV10": -0.16, "HSE06-D3(BJ)": -0.08, "rev-vdW-DF2": -0.15, "RPBE": 0.18, "ωB97M-V": -0.03}, "agreement": "The slab's 4 methods with dispersion agree on the sign, and span 0.13 eV, or 81% of r²SCAN+rVV10's value. RPBE, without dispersion, has the opposite sign to r²SCAN+rVV10.", "zero_point_term_to_add_eV": {"r²SCAN+rVV10": -0.03}}, {"quantity": "desorption energy of what leaves", "definition": "The energy of the products apart less that of the path's end. It includes the surface's relaxation afterwards, and no barrier to it was searched for.", "eV": {"r²SCAN+rVV10": 0.71, "HSE06-D3(BJ)": 0.72, "rev-vdW-DF2": 0.65, "RPBE": 0.33, "ωB97M-V": 0.59}, "agreement": "The slab's 4 methods with dispersion agree on the sign, and span 0.13 eV, or 18% of r²SCAN+rVV10's value. RPBE, without dispersion, has the same sign as r²SCAN+rVV10.", "zero_point_term_to_add_eV": {"r²SCAN+rVV10": -0.04}}], "rate_constants": {"about": "log₁₀ of rates in s⁻¹ over one saddle at one site, by harmonic transition-state theory. Each takes its method's energies, and r²SCAN+rVV10's quantum vibrations of the atoms that the zero-point terms cover, with those under 50 cm⁻¹ raised to that. The spread is that of the methods with dispersion. It isn't the whole error, since tunnelling, other paths, anharmonic motion and the other atoms' entropy are left out. None is given where a barrier is too low for the theory, or from a molecule that the method binds by under 3kT. They haven't been checked against measurements, and aren't rates of growth or etching.", "tables": [{"of": "From the gas over saddle 2. It's for a free site and an ideal gas at 1 Torr, and holds while adsorbed molecules mostly desorb again. None is given where they would mostly fill the site. In RPBE another saddle or minimum gives a larger rise, so there the step is probably slower. The products lie above this saddle, so the whole step can be far slower.", "rates": [{"celsius": 100, "log10_per_second": {"r²SCAN+rVV10": 4.0, "HSE06-D3(BJ)": 3.0, "rev-vdW-DF2": 3.8, "RPBE": -0.3, "ωB97M-V": 2.3}, "spread_in_decades": 1.7}, {"celsius": 200, "log10_per_second": {"r²SCAN+rVV10": 3.6, "HSE06-D3(BJ)": 2.7, "rev-vdW-DF2": 3.4, "RPBE": 0.2, "ωB97M-V": 2.2}, "spread_in_decades": 1.4}, {"celsius": 300, "log10_per_second": {"r²SCAN+rVV10": 3.3, "HSE06-D3(BJ)": 2.6, "rev-vdW-DF2": 3.2, "RPBE": 0.5, "ωB97M-V": 2.2}, "spread_in_decades": 1.1}, {"celsius": 400, "log10_per_second": {"r²SCAN+rVV10": 3.2, "HSE06-D3(BJ)": 2.6, "rev-vdW-DF2": 3.1, "RPBE": 0.8, "ωB97M-V": 2.2}, "spread_in_decades": 1.0}]}, {"of": "From the adsorbed complex over saddle 2. The molecule can desorb instead, so this doesn't rank gases by how readily they react. In RPBE another saddle or minimum gives a larger rise, so there the step is probably slower. The products lie above this saddle, so the whole step can be far slower.", "rates": [{"celsius": 100, "log10_per_second": {"r²SCAN+rVV10": 5.9, "HSE06-D3(BJ)": 5.4, "rev-vdW-DF2": 6.5, "RPBE": 7.2, "ωB97M-V": 4.7}, "spread_in_decades": 1.8}, {"celsius": 200, "log10_per_second": {"r²SCAN+rVV10": 7.2, "HSE06-D3(BJ)": 6.8, "rev-vdW-DF2": 7.7, "RPBE": 8.3, "ωB97M-V": 6.3}, "spread_in_decades": 1.4}, {"celsius": 300, "log10_per_second": {"r²SCAN+rVV10": 8.1, "HSE06-D3(BJ)": 7.7, "rev-vdW-DF2": 8.5, "RPBE": 8.9, "ωB97M-V": 7.3}, "spread_in_decades": 1.2}, {"celsius": 400, "log10_per_second": {"r²SCAN+rVV10": 8.7, "HSE06-D3(BJ)": 8.4, "rev-vdW-DF2": 9.0, "RPBE": 9.4, "ωB97M-V": 8.0}, "spread_in_decades": 1.0}]}, {"of": "Backwards from intermediate 1 over saddle 1.", "rates": [{"celsius": 100, "log10_per_second": {"r²SCAN+rVV10": 7.9, "HSE06-D3(BJ)": 7.7, "rev-vdW-DF2": 7.7, "RPBE": 7.3, "ωB97M-V": 8.8}, "spread_in_decades": 1.1}, {"celsius": 200, "log10_per_second": {"r²SCAN+rVV10": 8.9, "HSE06-D3(BJ)": 8.7, "rev-vdW-DF2": 8.7, "RPBE": 8.4, "ωB97M-V": 9.5}, "spread_in_decades": 0.8}, {"celsius": 300, "log10_per_second": {"r²SCAN+rVV10": 9.5, "HSE06-D3(BJ)": 9.3, "rev-vdW-DF2": 9.3, "RPBE": 9.0, "ωB97M-V": 10.0}, "spread_in_decades": 0.7}, {"celsius": 400, "log10_per_second": {"r²SCAN+rVV10": 9.9, "HSE06-D3(BJ)": 9.8, "rev-vdW-DF2": 9.8, "RPBE": 9.5, "ωB97M-V": 10.3}, "spread_in_decades": 0.5}]}]}, "notes": ["A separate search over sites and conformers found no product of this equation alone that lies more than 0.05 eV below this path's."], "states": {"about": "All of these are r²SCAN+rVV10's, unless a key names another method. An atom's number is its place in the cell, and a bonded neighbour is any atom within about 1.3 times the sum of the covalent radii, which at a saddle can be a mere contact. Energies count from the surface before the step, with any arriving gas far away. An imaginary wavenumber is from DFT's curvature along a direction that the optimiser's model gave, so its size is a lower limit. Stiff vibrations are the harmonic ones above 1300 cm⁻¹, of the atoms around the reacting bonds alone. A slab's gap and edges are those of the whole thin slab at its k-points, surface states and underside included, so they aren't the material's own. Where a molecule has no bound empty level, its LUMO is a state of its box. The dipole is the whole cell's, and is positive where its positive end is on top.", "in_order": [{"state": "the surface before the step", "is": "a minimum", "lengths_Å": {"Al153–Cl154": 2.14}, "stiff_vibrations_per_cm": [3680], "bonded_neighbours_Å": {"Al153": "O124 1.72, O128 1.73, O116 1.84, Cl154 2.14", "Cl154": "Al153 2.14"}, "bader_charges_e": {"Al153": 2.56, "Cl154": -0.86}, "gap_eV": {"r²SCAN+rVV10": 5.34, "HSE06-D3(BJ)": 6.13}, "band_edges_from_the_vacuum_eV": {"r²SCAN+rVV10": {"highest_filled": -6.46, "lowest_empty": -1.12}, "HSE06-D3(BJ)": {"highest_filled": -7.25, "lowest_empty": -1.12}}, "dipole_e_Å": 0.14}, {"state": "the arriving gas", "is": "a molecule of H₂O", "lengths_Å": {"O155–H156": 0.96}, "stiff_vibrations_per_cm": [1642, 3811, 3913], "bonded_neighbours_Å": {"O155": "H156 0.96, H157 0.96", "H156": "O155 0.96"}, "bader_charges_e": {"O155": -1.13, "H156": 0.57}, "homo_lumo_gap_eV": {"r²SCAN+rVV10": 7.22, "HSE06-D3(BJ)": 7.97}}, {"state": "the adsorbed complex", "is": "a minimum off the path, the lowest that was found with the gas whole, which may lie at another site", "energy_eV": -0.69, "lengths_Å": {"O155–H156": 0.96, "H157–O131": 1.83, "O155–H145": 1.97}, "stiff_vibrations_per_cm": [1656, 3494, 3671, 3824], "bonded_neighbours_Å": {"O131": "H152 0.98, Al112 1.82, Al103 1.94", "H145": "O126 0.97", "O155": "H156 0.96, H157 0.98", "H156": "O155 0.96", "H157": "O155 0.98"}, "bader_charges_e": {"O131": -1.5, "H145": 0.62, "O155": -1.22, "H156": 0.58, "H157": 0.61, "sum over the atoms from the gas": -0.02}, "gap_eV": {"r²SCAN+rVV10": 5.39, "HSE06-D3(BJ)": 6.17}, "dipole_e_Å": 0.12}, {"state": "the path's start", "is": "a minimum", "energy_eV": -0.4, "lengths_Å": {"H156–Cl154": 2.47, "Al153–O155": 2.03, "O155–H156": 0.96, "Al153–Cl154": 2.29}}, {"state": "saddle 1", "is": "a saddle", "energy_eV": -0.15, "lengths_Å": {"H156–Cl154": 1.87, "Al153–O155": 1.91, "O155–H156": 1.02, "Al153–Cl154": 2.88}, "angles_deg": {"O155–H156–Cl154": 143, "Al153–Cl154–H156": 52, "H156–O155–Al153": 97, "Cl154–Al153–O155": 67}, "imaginary_wavenumber_per_cm": 106, "stiff_vibrations_per_cm": [1523, 2755, 3674, 3686], "bonded_neighbours_Å": {"Al153": "O128 1.71, O124 1.71, O116 1.87, O155 1.91", "Cl154": "none", "O155": "H157 0.97, H156 1.02, Al153 1.91", "H156": "O155 1.02"}, "bader_charges_e": {"Al153": 2.58, "Cl154": -0.78, "O155": -1.32, "H156": 0.63}, "gap_eV": {"r²SCAN+rVV10": 5.29, "HSE06-D3(BJ)": 5.97}, "dipole_e_Å": 0.12}, {"state": "intermediate 1", "is": "a minimum", "energy_eV": -0.41, "lengths_Å": {"H156–Cl154": 1.7, "Al153–O155": 1.83, "O155–H156": 1.1, "Al153–Cl154": 3.68}, "stiff_vibrations_per_cm": [1561, 1723, 3625, 3823], "bonded_neighbours_Å": {"Al153": "O124 1.71, O128 1.71, O116 1.81, O155 1.83", "Cl154": "none", "O155": "H157 0.96, H156 1.10, Al153 1.83", "H156": "O155 1.10"}, "bader_charges_e": {"Al153": 2.58, "Cl154": -0.73, "O155": -1.32, "H156": 0.59}, "gap_eV": {"r²SCAN+rVV10": 5.3, "HSE06-D3(BJ)": 5.95}, "dipole_e_Å": 0.13}, {"state": "saddle 2", "is": "a saddle", "energy_eV": -0.11, "lengths_Å": {"H156–Cl154": 1.4, "Al153–O155": 1.76, "O155–H156": 1.44, "Al153–Cl154": 3.83}, "angles_deg": {"O155–H156–Cl154": 176, "Al153–Cl154–H156": 27, "H156–O155–Al153": 113, "Cl154–Al153–O155": 44}, "imaginary_wavenumber_per_cm": 28, "stiff_vibrations_per_cm": [1584, 3681, 3888], "bonded_neighbours_Å": {"Al153": "O124 1.71, O128 1.73, O155 1.76, O116 1.83", "Cl154": "H156 1.40", "O155": "H157 0.96, Al153 1.76", "H156": "Cl154 1.40"}, "bader_charges_e": {"Al153": 2.58, "Cl154": -0.58, "O155": -1.37, "H156": 0.47}, "gap_eV": {"r²SCAN+rVV10": 5.26, "HSE06-D3(BJ)": 6.04}, "dipole_e_Å": 0.11}, {"state": "the path's end", "is": "a minimum", "energy_eV": -0.16, "lengths_Å": {"H156–Cl154": 1.4, "Al153–O155": 1.76, "O155–H156": 1.44, "Al153–Cl154": 3.89}, "stiff_vibrations_per_cm": [1574, 3680, 3914], "bonded_neighbours_Å": {"Al153": "O124 1.71, O128 1.73, O155 1.76, O116 1.83", "Cl154": "H156 1.40", "O155": "H157 0.96, Al153 1.76", "H156": "Cl154 1.40"}, "bader_charges_e": {"Al153": 2.58, "Cl154": -0.57, "O155": -1.38, "H156": 0.48}, "gap_eV": {"r²SCAN+rVV10": 5.21, "HSE06-D3(BJ)": 5.98}, "dipole_e_Å": 0.21}, {"state": "the surface after the step", "is": "a minimum", "lengths_Å": {"Al153–O155": 1.72}, "stiff_vibrations_per_cm": [3699, 3918], "bonded_neighbours_Å": {"Al153": "O155 1.72, O124 1.73, O128 1.74, O116 1.86", "O155": "H157 0.96, Al153 1.72"}, "bader_charges_e": {"Al153": 2.58, "O155": -1.43}, "gap_eV": {"r²SCAN+rVV10": 5.2, "HSE06-D3(BJ)": 5.96}, "band_edges_from_the_vacuum_eV": {"r²SCAN+rVV10": {"highest_filled": -6.09, "lowest_empty": -0.9}, "HSE06-D3(BJ)": {"highest_filled": -6.89, "lowest_empty": -0.93}}, "dipole_e_Å": 0.41}, {"state": "the leaving gas", "is": "a molecule of HCl", "lengths_Å": {"H156–Cl154": 1.28}, "stiff_vibrations_per_cm": [2972], "bonded_neighbours_Å": {"Cl154": "H156 1.28", "H156": "Cl154 1.28"}, "bader_charges_e": {"Cl154": -0.29, "H156": 0.29}, "homo_lumo_gap_eV": {"r²SCAN+rVV10": 7.77, "HSE06-D3(BJ)": 8.29}}]}, "structures": {"about": "Positions in Å of the reacting groups and the atoms that hold them, with the vacuum along +z. The slab is periodic in its plane, so two bonded atoms may be printed a cell apart. The minima and saddles are r²SCAN+rVV10's.", "the path's start": "O116 6.03 5.24 12.68; O124 4.23 7.30 12.57; O128 3.22 4.66 12.58; Al153 4.30 5.76 13.40; Cl154 3.17 6.45 15.27; O155 4.98 4.36 14.70; H156 4.31 4.26 15.39; H157 5.02 3.56 14.10", "saddle 1": "O116 6.04 5.22 12.66; O124 4.21 7.34 12.62; O128 3.21 4.66 12.58; Al153 4.34 5.75 13.26; Cl154 2.51 6.34 15.40; O155 4.82 4.91 14.90; H156 3.99 5.18 15.43; H157 4.79 3.96 14.71", "saddle 2": "O116 6.05 5.20 12.71; O124 4.21 7.35 12.57; O128 3.21 4.67 12.60; Al153 4.39 5.77 13.22; Cl154 3.39 8.34 15.90; O155 4.42 5.86 14.98; H156 3.93 7.11 15.49; H157 4.13 5.14 15.53", "the path's end": "O116 6.05 5.20 12.71; O124 4.21 7.35 12.56; O128 3.21 4.67 12.61; Al153 4.39 5.78 13.22; Cl154 4.69 8.67 15.80; O155 4.44 5.97 14.97; H156 4.57 7.33 15.43; H157 4.23 5.32 15.63"}, "notes_on_the_results": {"doubts": ["At saddle 2 none of the step's own bonds is clearly forming or breaking: each is either well beyond a bond's length or little changed by the unstable mode, in which Cl154 moves most. So it's either a very loose saddle or that of another motion on the way, such as a group's turning. Values that rest on it are this path's, and a better path may lie lower."]}, "run_times": ["search for the lowest product with the learned potential PET-MAD and D3(BJ), 3 runs (156 to 158 atoms): 340 to 812 s each on 16 vCPUs (AMD EPYC, Intel Xeon).", "first guesses at the step's saddles with the learned potential PET-MAD and D3(BJ), 3 runs (156 to 158 atoms): 366 to 591 s each on 16 vCPUs (AMD EPYC, Intel Xeon).", "relaxations with a learned potential, and not DFT, 4 runs (154 to 157 atoms): 13 to 40 s each on one shared H100.", "checks of the proposed structures with the learned potential PET-MAD and D3(BJ), 4 runs (156 to 158 atoms): 35 to 233 s each on 8 vCPUs (AMD EPYC, Intel Xeon).", "r²SCAN+rVV10 relaxation in our DFT code, with the learned potential PET-MAD choosing the steps, 19 runs (154 to 157 atoms): 35 to 128 s each on 16 vCPUs (AMD EPYC, Intel Xeon, Intel Xeon Platinum 8488C).", "r²SCAN+rVV10 single point in our DFT code, with a search for lower electronic states, 24 runs (154 to 157 atoms): 39 to 130 s each on 16 vCPUs (AMD EPYC, Intel Xeon).", "r²SCAN+rVV10 relaxation of a molecule in our DFT code, with the learned potential PET-MAD choosing the steps, 3 runs (2 to 4 atoms): 12 to 27 s each on 8 vCPUs (AMD EPYC, Intel Xeon).", "r²SCAN+rVV10 single point of a molecule in our DFT code, with a search for lower electronic states, 3 runs (2 to 4 atoms): 15 to 30 s each on 8 vCPUs (AMD EPYC, Intel Xeon).", "search for the step's paths with the learned potential PET-MAD and D3(BJ) (157 atoms): 6,936 s on 16 vCPUs (Intel Xeon).", "searches for saddles and their ends with a learned potential, and not DFT, 3 runs (157 atoms): 33 to 643 s each on one shared H100.", "turning groups about their bonds, with no energies: 3 s on 4 vCPUs (AMD EPYC).", "r²SCAN+rVV10 search for saddles and their ends in our DFT code, with the learned potential PET-MAD choosing the steps (157 atoms): 1,131 s on 16 vCPUs (AMD EPYC).", "rev-vdW-DF2 single point of a molecule in our DFT code, with a search for lower electronic states, 2 runs (2 to 3 atoms): 11 to 13 s each on 8 vCPUs (AMD EPYC).", "RPBE single point of a molecule in our DFT code, with a search for lower electronic states, 2 runs (2 to 3 atoms): 6 to 8 s each on 8 vCPUs (AMD EPYC).", "HSE06-D3(BJ) single point of a molecule in our DFT code, with a search for lower electronic states, 2 runs (2 to 3 atoms): 12 s each on 8 vCPUs (AMD EPYC).", "ωB97M-V single point of a molecule in our DFT code, with a search for lower electronic states, 2 runs (2 to 3 atoms): 33 to 34 s each on 8 vCPUs (AMD EPYC).", "rev-vdW-DF2 single point in our DFT code, with a search for lower electronic states, 2 runs (154 to 157 atoms): 54 to 100 s each on 16 vCPUs (AMD EPYC, Intel Xeon).", "RPBE single point in our DFT code, with a search for lower electronic states, 2 runs (154 to 157 atoms): 41 to 64 s each on 16 vCPUs (Intel Xeon).", "HSE06-D3(BJ) single point in our DFT code, with a search for lower electronic states (154 atoms): 410 s on 16 vCPUs (Intel Xeon).", "ωB97M-V single point in our DFT code, with a search for lower electronic states (154 atoms): 776 s on 16 vCPUs (Intel Xeon).", "rev-vdW-DF2 single points on 5 structures in our DFT code, with a search for lower electronic states (157 atoms): 189 s on 16 vCPUs (AMD EPYC).", "RPBE single points on 5 structures in our DFT code, with a search for lower electronic states (157 atoms): 190 s on 16 vCPUs (AMD EPYC).", "HSE06-D3(BJ) single points on 5 structures in our DFT code, with a search for lower electronic states (157 atoms): 65 s on one H100.", "ωB97M-V single points on 5 structures in our DFT code, with a search for lower electronic states (157 atoms): 115 s on one H100.", "r²SCAN+rVV10 force constants by finite differences in our DFT code, 7 runs (154 to 157 atoms): 287 to 1,249 s each on 16 vCPUs (AMD EPYC, Intel Xeon, Intel Xeon 6975P-C).", "r²SCAN+rVV10 force constants by finite differences in our DFT code, 2 runs (2 to 3 atoms): 27 to 35 s each on 8 vCPUs (AMD EPYC).", "HSE06-D3(BJ) single point in our DFT code, with a search for lower electronic states (157 atoms): 16 s on one H100.", "ωB97M-V single point in our DFT code, with a search for lower electronic states (157 atoms): 25 s on one H100."]}